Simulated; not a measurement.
{"formula": "SrBi(BO3)2", "space_group": "C2/c", "property": "lattice thermal conductivity", "of": {"temperature_K": 300}, "method": {"name": "harmonic phonons by finite displacements in r²SCAN", "program": "Our DFT code for the forces and phonopy 4.13 for the interpolation, with our own scripts for the force constants and sums", "known_error": "In our tests of r²SCAN, 11 of 136 crystals with a measured structure had an imaginary mode, and in 7 crystals whose lowest mode was at 20i to 73i cm⁻¹, VASP's lay within 9 cm⁻¹ of it."}, "notes": ["The electrons are smeared by 0.15 eV, which weakens any anomaly that comes from the Fermi surface.", "In a metal an imaginary mode can depend on the functional: in our test on a compound without moments, one of about 70i cm⁻¹ in r²SCAN was a real 75 in PBEsol.", "The k-points can move a metal's low modes far: in our tests a denser mesh raised one by half in one metal, and made a large imaginary one real in another.", "Wavevectors q are in the reciprocal axes of the conventional cell.", "The vibrations are calculated without spin–orbit coupling, which can shift them with such heavy atoms."], "caution": "Some of these results are doubtful; see the notes after them.", "values": {"conductivity_W_per_m_K": null}, "structure": {"cell": {"a": 8.777, "b": 9.703, "c": 6.547, "beta": 107.91}, "sites": [["Sr", "4e", 0, 0.1153, 0.25], ["Bi", "4e", 0, 0.6731, 0.25], ["B", "8f", 0.2266, 0.4055, 0.2261], ["O", "8f", 0.1112, 0.3187, 0.1081], ["O", "8f", 0.1213, 0.14, 0.6591], ["O", "8f", 0.2111, 0.4545, 0.7452]], "relaxed_in": "r²SCAN", "starting_structure": "a calculated one from the Alexandria database"}, "ground_state": {"method": "r²SCAN", "program": "our DFT code", "energy_above_hull_meV_per_atom": 63, "magnetic_order": "none"}, "notes_on_the_results": {"notes": ["No conductivity was calculated, since the Boltzmann equation needs every phonon to be real.", "The imaginary modes weren't calculated again with more k-points, although too few can make one where the bands are steep.", "There are imaginary modes at 4 of the 6 wavevectors that were calculated. The lowest calculated mode is 270i cm⁻¹ at q = (1, 0, 1/2). It has 92% of its kinetic energy on O. O moves furthest. So the crystal, as calculated, would distort at 0 K.", "The remaining notes are on the crystal's structure and ground state.", "By the formula's charges, its Bi has a partly filled s shell, so in the real crystal those ions may split into two valences and open a gap. In our tests BaBiO₃, SrBiO₃ and BiO₂ were metals with one Bi site, but had gaps in lower forms with two."]}, "run_times": {"this_property": ["Our DFT code, r²SCAN single point, 139 runs: from 12 s (20 atoms, 192 k-points) to 75 s (40 atoms, 96 k-points) on 16 vCPUs (AMD EPYC), summing to 93 min.", "phonopy, phonon spectrum and thermal properties from given force constants (20 atoms): 3 s on 4 vCPUs (Intel Xeon).", "phonopy, phonon density of states from given force constants (20 atoms): 2 s on 4 vCPUs (Intel Xeon).", "Together these used 25 vCPU-hours."]}}